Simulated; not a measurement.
{"formula": "Ba2YTaO6", "space_group": "Fm-3m", "property": "the electronic and static permittivities, Born charges and optical vibrations at Γ", "method": {"name": "the dielectric response, starting from the crystal as relaxed in r²SCAN0", "program": "our DFT code", "run_in": "r²SCAN0", "as_run": ["Our DFT code calculated the response to a field and the vibrations at Γ by perturbation theory in r²SCAN0, for the relaxed crystal."], "by_quantity": ["birefringence: r²SCAN0, of the electrons alone, at long wavelengths; in size", "refractive index: r²SCAN0, of the electrons alone, at long wavelengths"], "in_general": "Perturbation theory gives the electronic permittivity and, except in most magnets, the Born charges. Where it can't take the ground state's functional, another stands in. Harmonic vibrations give the ions' part. Against measurements, r²SCAN's electronic permittivity was typically 5% off (HSE06's 2%), at worst 31% high or 66% low, and the top frequency 3%. Across 120 crystals, r²SCAN's static permittivity was typically 4% off below 20, and 21% above. Our DFT code gives the electrons' response and force constants. A repeat uses VASP. Our own scripts take slopes where runs give only forces or Berry phases, impose symmetry and sum rules, find the modes, and apply Gonze and Lee's formulas."}, "notes": ["Our DFT code calculated the response to a field and the vibrations at Γ by perturbation theory in r²SCAN0, for the relaxed crystal."], "caution": "Some of these results are doubtful; see the notes after them.", "structure": {"cell": {"a": 8.419}, "sites": [["Ba", "8c", 0.25, 0.25, 0.25], ["Y", "4a", 0, 0, 0], ["Ta", "4b", 0.5, 0.5, 0.5], ["O", "24e", 0.2646, 0, 0]], "relaxed_in": "r²SCAN0", "starting_structure": "a calculated one from the Materials Project"}, "values": {"electronic_permittivity": 3.87, "static_permittivity": null, "refractive_index": 1.968, "birefringence": 0, "lowest_optical_vibration_at_Γ_in_cm⁻¹": -66, "highest_vibration_at_Γ_without_the_longitudinal_shift_in_cm⁻¹": 855, "highest_vibration_at_Γ_with_the_longitudinal_shift_in_cm⁻¹": 855}, "notes_on_the_results": {"notes": ["Electronic permittivity ε∞, with the ions held: 3.87. Well below the gap and above the vibrations, the mean gives a refractive index of 1.968.", "Born charges in e, as means over directions: Ba +2.70, Y +4.48, Ta +6.55, O −2.74 (principal values −4.35, −1.93 and −1.93).", "The static permittivity is too unsure to count as a result. A vibration at Γ is imaginary, at 66i cm⁻¹, so in r²SCAN0 the crystal would distort, unless zero-point motion or heat holds it. The ions' response holds only at a minimum. Moving the atoms along the vibration at 66i cm⁻¹ would lower the space group to I4/m, R-3 or C2/m, or further, depending on how its components are combined. As calculated, the static permittivity would be 37.8.", "Optical vibrations at Γ, without the longitudinal shift, in cm⁻¹: 66i (×3), 96* (×3), 97 (×3), 199 (×3), 217* (×3), 270* (×3), 392 (×3), 553* (×3), 595 (×2), 855. Those marked * are infrared-active. The lowest one's kinetic energy is 100% O, and the highest one's 100% O. With the field that a long polar wave brings, the polar vibrations reach 721 cm⁻¹ at most, so the highest frequency is still the 855 of one that isn't polar."], "on_the_method": {"caveats": ["The static permittivity is too unsure to count as a result. A vibration at Γ is imaginary, at 66i cm⁻¹, so in r²SCAN0 the crystal would distort, unless zero-point motion or heat holds it."]}}, "run_times": {"this_calculation": ["Our DFT code, r²SCAN0 DFPT Γ-point phonons with their ground state (10 atoms, 4×4×4 k-mesh): 3.2 min on 16 vCPUs (AMD EPYC).", "Our DFT code, r²SCAN0 single point (10 atoms, 16 k-points): 4 s on 16 vCPUs (AMD EPYC).", "Our DFT code, r²SCAN0 DFPT permittivity and Born charges with their ground state, 2 runs (10 atoms): 44 s (4×4×4 k-mesh) and 53 s (16 k-points) on 16 vCPUs (AMD EPYC).", "Together these used 78 vCPU-minutes."]}}